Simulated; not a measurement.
{"formula": "Cs2TiW3O12", "space_group": "R-3m", "property": "refractive index and optical absorption", "method": {"name": "r²SCAN by independent particles, moved to HSE06's gap, without excitons, local fields, phonons or spin–orbit coupling", "program": "dft", "known_error": "In our tests on 54 crystals with direct gaps over 1.2 eV, it missed the refractive index measured below the gap by 3% on average, while Abbe numbers were about a quarter too high, and absorption near the edge was often only half the measured."}, "notes": ["If p, d or f levels of W form a band edge, spin–orbit coupling mixes them, which can brighten a weak or forbidden transition, though not one that parity forbids, and can shrink the spread between polarisations.", "The onsets share the error of HSE06's gap. In our tests on 25 oxides of early transition metals to which it gave 2 to 4 eV, HSE06 missed the measured gap, mostly an edge of absorption, by 0.4 eV on average, and was usually too wide.", "Coordinates of k are in the reciprocal axes of the conventional cell.", "The remaining notes are on the crystal's structure and ground state.", "The gap in r²SCAN is typically 20 to 30% too narrow, by our tests.", "With spin–orbit coupling a gap in r²SCAN is usually too narrow, so it needn't be nearer the real one than the gap without."], "caution": "Some of these results are doubtful; see the notes after them.", "values": {"refractive_index_at_long_wavelengths": 2.23, "electronic_permittivity": 4.99, "refractive_index_at_589_nm": 2.34, "refractive_index_at_589_nm_by_polarisation": {"across c": 2.3, "along c": 2.41}, "birefringence_at_long_wavelengths": 0.093, "birefringence_at_589_nm": 0.106, "abbe_number": 16, "onset_of_direct_absorption_at_1_per_μm_eV": 4.08, "onset_above_band_gap_eV": 0.23, "onset_of_direct_absorption_at_10_per_μm_eV": 4.6, "direct_absorption_at_589_nm_per_μm": 0, "efficiency_of_an_ideal_solar_cell_0.5_μm_thick_by_direct_absorption_percent": 0.0}, "structure": {"cell": {"a": 7.284, "c": 17.698}, "sites": [["Cs", "6c", 0, 0, 0.371], ["Ti", "3a", 0, 0, 0], ["W", "9d", 0.5, 0, 0.5], ["O", "18h", 0.1232, 0.8768, 0.1879], ["O", "18h", 0.1242, 0.8758, 0.9347]], "relaxed_in": "r²SCAN", "starting_structure": "a calculated one from the Materials Project"}, "ground_state": {"method": "r²SCAN", "program": "dft", "energy_above_hull_meV_per_atom": 0, "magnetic_order": "none"}, "notes_on_the_results": {"notes": ["Every transition is moved up by 0.96 eV, which makes the least direct gap 3.96 eV, as in HSE06. The band gap in HSE06 is 3.85 eV, and without phonons nothing is absorbed between the two.", "The transition across r²SCAN's least direct gap, at a point near k = (0.35, 0.35, 0), is forbidden or nearly so: its Kane energy 2|p|²/m is under 0.01 eV. The first transition at that point whose mean Kane energy is 1 eV or more lies 0.93 eV higher.", "Some polarisation reaches 1 per μm at 4.07 eV, and at 4.20 eV all of them do, a spread of 0.14 eV. By axis, it is first reached at 4.07 eV across c and 4.20 eV along c.", "Up to 11 eV, the mean ε₂, smoothed by 0.1 eV, has peaks of 16 at 5.0 eV, 2.3 at 8.2 eV and 3.1 at 9.8 eV.", "Spin–orbit coupling, which is left out, narrows the least direct gap by 0.19 eV, and may move the onsets by as much."]}, "run_times": {"this_property": ["HSE06 single point with band energies (18 atoms, 50 k-points, bands at 6 k-points): 39 s on 16 vCPUs (AMD EPYC).", "r²SCAN single point with independent-particle optics (18 atoms, 4×4×4 k-mesh, 149 bands, k·p interpolation between the k-points): 1.9 min on 4 vCPUs (Intel Xeon).", "r²SCAN single point with independent-particle optics (18 atoms, 4×4×4 k-mesh, 1 k-point for the optics, 50 empty bands): 42 s on 4 vCPUs (Intel Xeon).", "Together these used 21 vCPU-minutes."]}}